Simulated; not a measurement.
{"formula": "RbAgIrF6", "space_group": "C2", "property": "magnetic ordering temperature, exchange couplings and magnons", "method": {"name": "r²SCAN fit to collinear orders' energies, with a classical Monte Carlo", "program": "The DFT code and UppASD 6.0.2", "known_error": "On insulators in our tests, it came within a quarter of the measured ordering temperature for 8 of 17, and was mostly too high."}, "notes": ["The couplings are from the energies of collinear orders, with the relaxed crystal held. 14 runs were made, in cells of up to 36 atoms. The k-meshes have 32 to 72 points.", "The Curie–Weiss temperature is much rougher than an ordering temperature, and can have the wrong sign where couplings compete.", "A coupling's neighbours are the number of such pairs that an atom of its first site has, on average.", "With the same couplings, quantum spins S would have mean-field and Curie–Weiss temperatures (S + 1)/S times as large as these classical ones.", "The values leave out spin–orbit coupling.", "The remaining notes are on the crystal's structure and ground state.", "With spin–orbit coupling a gap in r²SCAN is usually too narrow, so it needn't be nearer the real one than the gap without.", "The magnetic orders were compared without spin–orbit coupling, which is strong on Ir, and can change which is lowest.", "r²SCAN can choose the wrong magnetic order, or give one to a crystal that really has none."], "caution": "The crystal's structure or ground state is in some doubt; see the notes after the results.", "values": {"curie_temperature_K": 3.4, "mean_field_temperature_K": 5.8, "curie_weiss_temperature_K": 5.8, "model_keeps_the_order": true, "magnon_bandwidth_meV": 6.0, "spin_wave_stiffness_meV_Å2": 8.9, "exchange_stiffness_pJ_per_m": 0.02, "mean_spins_with_what_they_induce_μB": {"Ir": 1.0}, "chief_couplings": [{"pair": "Ir–Ir", "distance_Å": 5.54, "neighbours": 2, "J_meV": 0.02}, {"pair": "Ir–Ir", "distance_Å": 5.95, "neighbours": 4, "J_meV": 0.36}, {"pair": "Ir–Ir", "distance_Å": 6.16, "neighbours": 2, "J_meV": 0.0}, {"pair": "Ir–Ir", "distance_Å": 8.1, "neighbours": 4, "J_meV": 0.0}, {"pair": "Ir–Ir", "distance_Å": 8.15, "neighbours": 4, "J_meV": 0.0}, {"pair": "Ir–Ir", "distance_Å": 8.24, "neighbours": 2, "J_meV": 0.0}]}, "structure": {"cell": {"a": 6.161, "b": 10.171, "c": 5.539, "beta": 90.59}, "sites": [["Rb", "2a", 0, 0, 0], ["Ag", "2b", 0, 0.6812, 0.5], ["Ir", "2b", 0, 0.3367, 0.5], ["F", "4c", 0.1346, 0.4744, 0.6891], ["F", "4c", 0.1413, 0.203, 0.692], ["F", "4c", 0.2368, 0.8337, 0.7032]], "relaxed_in": "r²SCAN", "starting_structure": "a calculated one from the Alexandria database"}, "ground_state": {"method": "r²SCAN", "program": "dft", "energy_above_hull_meV_per_atom": 27, "magnetic_order": "ferromagnetic"}, "notes_on_the_results": {"notes": ["They are fitted to E = −Σ J e·e over pairs of unit vectors, so a positive J favours parallel spins. There are 6 couplings, out to 8.2 Å, which take in those of longer bonds. The fit misses the energies by 0.00 meV per spin, where those energies span 1.5 meV per spin.", "All of one atom's couplings add up to: Ir +1.49 meV.", "In the model this order is stable against every small turn, so no spiral, canting or other order lies lower.", "The magnons are from linear spin-wave theory without anisotropy. Their stiffness is the geometric mean of three principal values that run from 1.4 to 38 meV Å².", "The remaining notes are on the crystal's structure and ground state.", "The crystal's relaxation began in space group P312 with 9 atoms in the primitive cell, and didn't keep that symmetry.", "Without a U, the gap in r²SCAN of a compound with moments on an open d shell can be several times too narrow.", "Spin–orbit coupling takes the ground state's largest spin moment from 0.51 to 0.35 μB."]}, "run_times": {"this_property": ["r²SCAN single point, 14 runs (spin-polarised): from 13 s (18 atoms, 72 k-points) to 2.6 min (36 atoms, 36 k-points) on 16 vCPUs, summing to 18 min.", "UppASD, classical Heisenberg Monte Carlo temperature scan with the model's ground state and spin waves (2 spins and 18 couplings per cell, supercells of some thousands of spins): 27 s on 16 vCPUs (AMD EPYC).", "Together these used 4.9 vCPU-hours."]}}